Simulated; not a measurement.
{"material": "amorphous SiO₂/largely crystalline HfO₂ with an oxide layer of Y, at 3.6×10¹⁴ cations/cm²", "family": "thinner and thicker dipole layers between amorphous silica and largely crystalline hafnia", "design": {"dopant": "Y", "codopant": null, "share": 50, "cations": 4}, "added_cations_1e14_per_cm2": {"Y": 3.63}, "method": "Learned potentials made this structure. NEP89 quenched the two films, and PET-MAD relaxed them, and then, with every mass set to 25 u, melted the middle of the stack at 5000 K, held it at 3200 K for 4.5 ps, cooled it to 1400 K in 9 ps and then to 100 K, and relaxed it. r²SCAN in our DFT code at 500 eV (PAW, Γ point, dipole correction) then relaxed it for up to 12 steps, towards 0.12 eV/Å. Atoms tagged 0 stayed where the potentials put them, and those tagged 2 moved as one body. The undoped stacks' and crystalline oxides' values were calculated beforehand in our DFT code, with the same PAW files. A threshold shift is the vacuum step of a blank, which is the same stack with a layer of HfO₂, less this stack's. The blank's layer has as many cations as this one. What HSE06 adds to the blank is taken from a blank with eight. No cell was tested for whether bonds still join the silica to the hafnia.", "check_against_measurements": {"summary": "At these doses this method failed its check, on La, Al and Y. With 4 cations their shifts from the blank were 0.165 V off (root mean square), where predicting no shift gives 0.166, and with 12 they were 0.37 V off, against 0.29. From the stack with no layer, which wasn't the check's zero, they were 0.05 and 0.20 V off. At both doses the three came out in the measured order, and differences between them were 0.04 and 0.31 V off, against 0.26 and 0.47 for predicting none. The measured values were interpolated or scaled from other doses. The other elements, and the gap, thickness and energy, are unchecked.", "properties": {}}, "limits": "There is no silicon channel, gate metal or fixed charge, and the layer was put at the interface by hand. The potentials have no explicit long-range electrostatics. PET-MAD's energies favour large dipoles more than r²SCAN's do, so it probably exaggerates differences between layers. The slab's free faces can set its gap. The melt's height is fixed by an assumed volume for each oxide, which the added thickness mostly repeats.", "zero_of_the_shifts": "The blank only adds HfO₂ to HfO₂, which should shift nothing, yet its vacuum step lies 0.21 ± 0.05 V from that of the stack with no layer, for an unknown cause. So the zero of these shifts is unsure by about that much, and those from the blank were mostly more negative than the measured ones. This layer's mean shift is negative from the blank and positive from the stack with no layer, so the calculation doesn't show which way it moves a threshold.", "cells": 128, "threshold_shift_V": {"mean": -0.165, "standard_error": 0.071}, "added_thickness_angstrom": {"mean": 1.302, "standard_error": 0.024}, "slab_gap_r2SCAN_plus_HSE06_opening_eV": {"mean": 5.003, "standard_error": 0.037}, "energy_per_cation_from_crystalline_oxide_eV": {"mean": -0.078, "standard_error": 0.063}, "single_cells_shifts_V": [-0.5, 0.1, 0.59, 0.49, 0.43, 0.01, 0.48, -0.64, 0.05, 0.76, 0.75, 0.47, 0.05, -0.48, -1.17, -0.27, 0.06, -0.09, 0.44, 0.4, -0.13, 0.91, -1.46, 0.6, -1.12, -0.06, -0.76, -0.83, -0.03, 0.29, 0.1, -0.99, 0.22, 0.15, -0.39, -0.39, -0.81, 0.45, -1.27, -1.25, 0.51, -0.13, -0.59, -0.18, 0.21, 0.58, -1.25, -0.36, 0.18, 0.65, -0.0, -1.67, -0.13, -0.04, 0.09, -1.29, -0.85, -0.49, -0.18, -0.97, 1.6, 0.72, -0.64, -0.35, -0.04, -0.21, 0.08, 1.01, 0.63, 0.31, -1.55, -0.93, 0.42, -0.6, -0.88, -1.3, 0.62, -2.14, 0.04, -0.64, 0.06, 1.34, -0.65, -0.04, 0.14, -2.51, 1.24, 0.27, -0.59, 0.24, 1.34, 0.65, 0.61, -0.59, 0.14, -0.62, -0.79, 0.81, -1.23, -1.55, 0.36, -0.13, 0.2, 1.72, -1.45, -0.02, -1.02, -0.51, 0.26, 0.42, 0.27, -0.41, 0.67, -0.43, -1.05, 0.43, -1.09, -0.01, -0.36, -0.33, 0.74, -1.96, -1.36, 1.06, -1.64, -0.61, 1.59, -0.19], "report": "Means over 128 cells, each ± its standard error. Learned potentials melted, quenched and relaxed them, and r²SCAN relaxed their middles further.\nThreshold shift from the blank: −0.17 ± 0.07 V. Single cells scatter by 0.80 V, with quartiles of −0.64, −0.04 and +0.42 V.\nThat is a dipole of −0.12 ± 0.05 D for each added cation, counted positive where the hafnia's side is positive.\nFrom the stack with no layer, the shift would be +0.05 ± 0.08 V. At this dose that zero came nearer the measurements, on the three elements that were compared. The two zeros give opposite signs here.\nFormal ionic charges on the same atoms, with no electronic screening, would give −0.26 ± 0.30 V from the blank.\nIn 4 of the cells, HSE06 at fixed atoms moves the shift by +0.02 ± 0.02 V. That isn't included.\nMeasured with Y alone, in other stacks: −0.14 V for 0.1 nm of its oxide, and −0.22 V for 0.7 nm (Zheng et al., IEEE Transactions on Electron Devices, 2022).\nY: effective coordination number 5.0, with Y–O bonds of 2.25 Å. Of its oxygens, 49% also bind Si and 65% Hf. Its depths have a standard deviation of 1.6 Å.\nAgainst the stack with no layer, Si–O–Si bridges change by −1.8 ± 0.2 a cell, and oxygens on just one Si by +3.7 ± 0.3. Against the blank, whose HfO₂ itself opens about two bridges, they change by −0.3 ± 0.2 and +0.6 ± 0.4.\nThickness added to the stack with no layer: +1.30 ± 0.02 Å. The melt was held 1.36 Å taller, by an assumed 37.5 Å³ for each added cation with its oxygen, so this thickness mostly repeats an input.\nGap of the whole slab: 5.00 ± 0.04 eV, against 5.13 in the blank. It is r²SCAN's mean of 3.98 eV, plus the 1.03 eV that HSE06 adds in 4 of the cells.\nIn r²SCAN the highest filled state lies 95% on O, with 25% in the two unmelted outer layers. In r²SCAN the lowest empty state lies 51% on Hf, 43% on O, with 65% in the two unmelted outer layers. A state's shares are as our DFT code divides it among the atoms, and another division would give other shares.\nEnergy to take in a cation from Y₂O₃ (space group 206, relaxed in r²SCAN in VASP): −0.08 ± 0.06 eV. It includes what the fast quench leaves in the glass.\nThe blank's layer has as many cations as this one. What HSE06 adds to the blank is taken from a blank with eight. No cell was tested for whether bonds still join the silica to the hafnia.\nr²SCAN's root mean square force on the melted atoms was 0.17 eV/Å before it relaxed them. The largest force left in a cell has a median of 0.10 eV/Å, and is at most 1.69.", "run_times": ["melt and quench of 2 cells with the learned potential PET-MAD, 64 runs (154 atoms): 2,004 to 4,438 s each on 4 vCPUs (AMD EPYC, Intel Xeon).", "r²SCAN relaxation in our DFT code, 128 runs (154 atoms): 98 to 738 s each on 16 vCPUs (AMD EPYC, Intel Xeon).", "HSE06 single point in our DFT code, 4 runs (154 atoms): 364 to 607 s each on 16 vCPUs (AMD EPYC)."]}